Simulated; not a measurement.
{"formula": "CoIrGaAl", "space_group": "P4mm", "property": "electric field gradients and quadrupole couplings", "method": {"name": "r²SCAN", "program": "dft", "known_error": "These runs use the DFT code's usual PAW data, as the ground state did."}, "notes": ["The gradients are for atoms at rest. Vzz is the tensor's principal value of largest size. A coupling is the size of eQVzz/h, for the isotope's tabulated quadrupole moment Q (Stone, IAEA, INDC(NDS)-0833, 2021).", "Spin–orbit coupling is left out, which can move the gradients at and beside Ir. In our tests it moved some heavy elements' by next to nothing, and Bi's in Bi₂Se₃ by over half.", "The gradients are those of the magnetic state, whose order, uneven filling of the orbitals or slight distortion can give a site a gradient or an asymmetry that the structure's symmetry forbids. Where it makes a site's atoms differ, the largest is given. An NQR line leaves out the hyperfine field of that order, which would split it.", "The remaining notes are on the crystal's structure and ground state.", "r²SCAN puts the magnetic metals Cr, Fe and Co too low in energy beside many of their compounds, so one that has been made can seem unstable, most of all where that element is among its competing phases.", "r²SCAN can give a metal moments that are too large, or that the real one lacks, and can choose the wrong order."], "caution": "Some of these results are doubtful; see the notes after them.", "values": {"sites": {"Co": {"Vzz_1e21_V_per_m2": -0.7, "asymmetry": 0.0, "isotope": "59Co", "quadrupole_coupling_size_MHz": 7.13, "highest_NQR_line_MHz": 1.53}, "Ir": {"Vzz_1e21_V_per_m2": -2.44, "asymmetry": 0.0, "Vzz_axis": "along c", "isotope": "191Ir", "quadrupole_coupling_size_MHz": 48.1, "highest_NQR_line_MHz": 24.1}, "Ga": {"Vzz_1e21_V_per_m2": -1.04, "asymmetry": 0.0, "isotope": "69Ga", "quadrupole_coupling_size_MHz": 4.32, "highest_NQR_line_MHz": 2.16}, "Al": {"Vzz_1e21_V_per_m2": 0.2, "asymmetry": 0.0, "isotope": "27Al", "quadrupole_coupling_size_MHz": 0.703, "highest_NQR_line_MHz": 0.211}}}, "structure": {"cell": {"a": 2.945, "c": 5.806}, "sites": [["Co", "1a", 0, 0, 0], ["Ir", "1a", 0, 0, 0.4984], ["Ga", "1b", 0.5, 0.5, 0.7722], ["Al", "1b", 0.5, 0.5, 0.2374]], "relaxed_in": "r²SCAN", "starting_structure": "a calculated one from the Alexandria database"}, "ground_state": {"method": "r²SCAN", "program": "dft", "energy_above_hull_meV_per_atom": 51, "magnetic_order": "ferromagnetic", "kind_of_order_is_decided_in_this_method": false}, "notes_on_the_results": {"notes": ["By Löwdin's projections in the DFT code, Ir's d orbitals hold 8.16 electrons, and dxy + dx²−y² − (dxz + dyz)/2 − dz² is −0.03, with z along the axis of Vzz. These counts move charge from anions to cations, so they compare only between sites with like neighbours, and to about 0.03 electron. A positive imbalance makes Vzz more positive, but uneven p orbitals, which aren't counted, often outweigh it.", "The gradient at Ir is less sure than the known error says.", "At Co, Ga and Al, a coarser mesh of k-points may change the gradient by up to a quarter, or by 0.04 × 10²¹ V/m² where it is small.", "The remaining notes are on the crystal's structure and ground state.", "The magnetic order is undecided, since the lowest states are too close to rank with confidence."]}, "run_times": {"this_property": ["r²SCAN single point with electric field gradients (4 atoms, 20,184 k-points, spin-polarised): 68 s on 16 vCPUs (Intel Xeon).", "r²SCAN single point with electric field gradients on a coarser k-mesh as a check (4 atoms, 7,938 k-points, spin-polarised): 66 s on 4 vCPUs (Intel Xeon).", "r²SCAN single point (4 atoms, 4,096 k-points, spin-polarised): 2.0 min on 4 vCPUs (AMD EPYC).", "Together these used 31 vCPU-minutes."]}}